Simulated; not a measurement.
{"formula": "Cu2CoSnS4", "space_group": "I-42m", "property": "band gap", "method": {"name": "HSE06, without phonons or spin–orbit coupling, but for the values that name the coupling", "program": "dft", "known_error": "In our tests on 44 magnetic insulators of 3d metals, HSE06 missed the measured gap, mostly an edge of absorption, by 0.7 eV on average, and was usually too wide."}, "notes": ["Whether the gap is direct is judged in the zone of the magnetic cell, which is twice as large as the crystal's primitive cell and folds its bands.", "HSE06 can open a false gap in a magnetic chalcogenide, pnictide or intermetallic compound of V, Cr, Fe, Co or Ni that is really a metal, or make a real gap far too wide: in one of our tests three times the measured one.", "That is with the moments along c, and is only an estimate, since a magnet's band edges may be other states in the two methods.", "The remaining notes are on the crystal's structure and ground state.", "r²SCAN can choose the wrong magnetic order, or give one to a crystal that really has none."], "structure": {"cell": {"a": 5.381, "c": 10.713}, "sites": [["Cu", "4d", 0, 0.5, 0.25], ["Co", "2a", 0, 0, 0], ["Sn", "2b", 0, 0, 0.5], ["S", "8i", 0.237, 0.237, 0.1315]], "relaxed_in": "r²SCAN", "starting_structure": "a measured one from the Crystallography Open Database"}, "values": {"band_gap_eV": 1.53, "gap_type": "indirect", "least_direct_gap_eV": 1.57, "band_gap_with_spin_orbit_eV": 1.52}, "ground_state": {"method": "r²SCAN", "program": "dft", "energy_above_hull_meV_per_atom": 0, "band_gap_eV": 0.7, "band_gap_with_spin_orbit_eV": 0.69, "magnetic_order": "antiferromagnetic"}, "notes_on_the_results": {"notes": ["The gap with spin–orbit coupling is HSE06's, less the 0.01 eV that the coupling takes from the gap in r²SCAN on this structure."]}, "run_times": {"this_property": ["HSE06 single point with band energies (16 atoms, 24 k-points, bands at 7 k-points, spin-polarised): 5.0 min on 16 vCPUs (AMD EPYC)."]}}